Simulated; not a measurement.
{"formula": "Sc2Au4ZnIn", "space_group": "R-3m", "property": "relaxed structure and formation energy", "method": {"name": "r²SCAN", "program": "our DFT code", "known_error": "On alloys and other crystals with few anions or none in our tests, it missed measured formation enthalpies by 0.05 eV per atom and volumes by 1.5% on average. Its competing phases and elements may have used any of our builds. Put on one zero, their energies agreed within 0.13 meV per atom in nine of ten, but about one magnetic run in fifty ended in another state."}, "notes": ["A learned potential took the relaxation's first steps, and DFT finished it. No distortion of lower symmetry was looked for, except any that an order of spins or orbitals brings, so the crystal may be unstable against one.", "The values with spin–orbit coupling rest on a further run, with no atom moved. All the others leave it out. In our tests on six compounds, our DFT code and VASP differed by 0.01 eV per atom on average in the coupling's effect on the formation energy.", "The hull is built from a list of measured and predicted phases of these elements, in the same method. Most of those were relaxed by a learned potential and then loosely by DFT, which in a few left the potential's cell as it was.", "In our tests the cohesive energies of 22 transition metals missed by 0.4 eV per atom on average, and a compound carries its elements' errors in proportion.", "The states at the Fermi level are averaged over about 0.1 eV.", "A label such as Au1 counts that element's sites, in the structure's order.", "Our list of phases has no other structure of this formula, so none was compared."], "values": {"formation_energy_eV_per_atom": -0.659, "energy_above_hull_meV_per_atom": 27, "cohesive_energy_eV_per_atom": 3.86, "band_gap_eV": 0.0, "states_at_fermi_level_per_eV_per_atom": 0.44, "unenhanced_sommerfeld_coefficient_mJ_per_K2_per_mol_of_atoms": 1.05, "density_g_per_cm3": 12.01, "volume_Å3_per_atom": 18.29, "magnetic_order": "none", "formation_energy_with_spin_orbit_eV_per_atom": -0.675, "band_gap_with_spin_orbit_eV": 0.0, "states_at_fermi_level_with_spin_orbit_per_eV_per_atom": 0.42, "dimensions_of_bonding": 3, "is_polar": false, "nearest_neighbours_Å": {"Au–Zn": 2.74, "Sc–Au": 2.79, "Au–In": 2.92}, "neighbours": {"Sc": "8 Au at 2.79 to 3.00 Å, 3 In at 3.32 Å and 3 Zn at 3.32 Å", "Au1": "1 Zn at 2.74 Å, 4 Sc (3 at 2.83 and 1 at 3.00 Å), 3 In at 2.92 Å and 3 Au at 3.29 Å", "Au2": "4 Sc (1 at 2.79 and 3 at 2.91 Å), 3 Zn at 2.85 Å, 1 In at 2.97 Å and 6 Au (3 at 3.22 and 3 at 3.29 Å)", "Zn": "8 Au (2 at 2.74 and 6 at 2.85 Å) and 6 Sc at 3.32 Å", "In": "8 Au (6 at 2.92 and 2 at 2.97 Å) and 6 Sc at 3.32 Å"}, "lowest_mixture_of_other_formulas": [{"formula": "ScAu2", "space_group": "I4/mmm", "share_of_atoms": 0.64, "formation_energy_eV_per_atom": -0.874, "structure_is_from": "the Materials Project"}, {"formula": "AuIn2", "space_group": "Fm-3m", "share_of_atoms": 0.154, "formation_energy_eV_per_atom": -0.312, "structure_is_from": "the Materials Project"}, {"formula": "Sc2Zn17", "space_group": "R-3m", "share_of_atoms": 0.14, "formation_energy_eV_per_atom": -0.212, "structure_is_by_analogy": true}, {"formula": "ScAuIn", "space_group": "P-62c", "share_of_atoms": 0.066, "formation_energy_eV_per_atom": -0.748, "structure_is_by_analogy": true}], "energy_above_that_mixture_meV_per_atom": 27}, "structure": {"cell": {"a": 4.694, "c": 23}, "sites": [["Sc", "6c", 0, 0, 0.2497], ["Au", "6c", 0, 0, 0.119], ["Au", "6c", 0, 0, 0.3711], ["Zn", "3a", 0, 0, 0], ["In", "3b", 0, 0, 0.5]], "relaxed_in": "r²SCAN", "before_relaxation": {"source": "a calculated one from the Alexandria database", "space_group": "R-3m", "cell": {"a": 4.739, "c": 23.154}, "sites": [["Sc", "6c", 0, 0, 0.2498], ["Au", "6c", 0, 0, 0.1199], ["Au", "6c", 0, 0, 0.3714], ["Zn", "3a", 0, 0, 0], ["In", "3b", 0, 0, 0.5]]}}, "notes_on_the_results": {"notes": ["The formation energy is relative to hcp Sc (ferromagnetic in r²SCAN, unlike the real metal; the moments lower that metal by about 40 meV per Sc atom), fcc Au, hcp Zn and tetragonal In.", "No lower state came from starting with parallel or opposed spins."]}, "run_times": {"relaxation_and_ground_state": ["The learned potential PET-MAD, first guess at the structure, which DFT may not use (8 atoms): 12 s on 4 vCPUs (Intel Xeon).", "Our DFT code, r²SCAN single point, 9 runs: from 8 s (8 atoms, 64 k-points, spin-polarised) to 26 s (16 atoms, 128 k-points, spin-polarised, light settings) on 4 vCPUs (AMD EPYC), summing to 2.4 min.", "Our DFT code, r²SCAN single point, 2 runs (16 atoms, 128 k-points, spin-polarised, light settings): 16 to 19 s each on 16 vCPUs (AMD EPYC).", "Our DFT code, r²SCAN relaxation (8 atoms, 256 k-points, 5 steps): 18 s on 4 vCPUs (AMD EPYC).", "Our DFT code, r²SCAN single point with band energies (8 atoms, 338 k-points, bands at 154 k-points): 21 s on 4 vCPUs (AMD EPYC).", "Our DFT code, r²SCAN single point with density of states (8 atoms, 108 k-points, 864-point k-mesh for the density of states): 13 s on 4 vCPUs (AMD EPYC).", "Our DFT code, r²SCAN+SOC single point with density of states (8 atoms, 108 k-points, 864-point k-mesh for the density of states): 12 s on 16 vCPUs (AMD EPYC).", "Together these used 26 vCPU-minutes."]}}